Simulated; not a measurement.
{"formula": "C4H10Cl4NbS2", "space_group": "P2_1", "property": "orbital make-up of the electronic states", "method": {"name": "r²SCAN+rVV10, with Löwdin's projections of the states", "program": "our DFT code", "known_error": "In our tests on 61 crystals, our DFT code and VASP agreed within 0.05 eV on a centre and 1 point on a share nine times in ten, but another choice of orbitals often changes a share by 10 to 60% of itself, and typically moves a centre by 0.1 eV, or by 0.3 for an early metal's d and 0.7 for a metal's p."}, "notes": ["Our DFT code projects the states on free atoms' orbitals, made orthogonal by Löwdin's method, and our own script averages over energy, so counts and shares are approximate.", "A shell's centre is the mean energy of the middle 80% of its filled states, over all its element's atoms, and its marks are the means around their 10% and 90% points. Its count includes its share of the bonds, so a formally empty shell has one too.", "Energies are from the valence-band top, and states are counted down to −12 eV, or −17 for Nb 4d, C 2p, S 3p and Cl 3p. A shell may have gaps between its marks, so its centre is a mean and needn't be a level. Weight in a distant band can pull a mark far out, and the centre too.", "The shares of the highest filled and the lowest empty state are means over any states that are degenerate with them. Those within 0.3 eV can differ, since a flatter band nearby can outweigh that state.", "The rest of the states lies in shells that aren't named, such as most elements' outer s, or in no orbital, as between the atoms. Most metals' empty p shells aren't projected on, so their neighbours' counts and shares take in part of that weight.", "The remaining notes are on the crystal's structure and ground state.", "Without a U, the gap in r²SCAN+rVV10 of a compound with moments on an open d shell can be several times too narrow.", "r²SCAN+rVV10 can choose the wrong magnetic order, or give one to a crystal that really has none."], "caution": "The crystal's structure or ground state is in some doubt; see the notes after the results.", "structure": {"cell": {"a": 7.209, "b": 11.223, "c": 7.948, "beta": 115.81}, "sites": [["Nb", "2a", 0.1939, -0.0002, 0.2458], ["C", "2a", 0.0194, 0.0854, 0.7501], ["C", "2a", 0.3159, 0.3525, 0.6606], ["C", "2a", 0.4033, 0.8801, 0.9612], ["C", "2a", 0.4355, 0.0123, 0.9462], ["H", "2a", 0.0226, 0.4918, 0.2754], ["H", "2a", 0.05, 0.122, 0.6377], ["H", "2a", 0.1048, 0.6352, 0.2392], ["H", "2a", 0.2279, 0.2929, 0.7064], ["H", "2a", 0.2521, 0.8509, 0.8586], ["H", "2a", 0.2659, 0.4442, 0.659], ["H", "2a", 0.2963, 0.3267, 0.5216], ["H", "2a", 0.4171, 0.5432, 0.9457], ["H", "2a", 0.4324, 0.0328, 0.8105], ["H", "2a", 0.481, 0.3284, 0.0613], ["S", "2a", 0.242, 0.106, 0.9699], ["S", "2a", 0.4151, 0.834, 0.1847], ["Cl", "2a", 0.0284, 0.6487, 0.73], ["Cl", "2a", 0.0691, 0.3909, 0.9923], ["Cl", "2a", 0.1961, 0.8814, 0.4926], ["Cl", "2a", 0.4988, 0.106, 0.4144]], "relaxed_in": "r²SCAN+rVV10", "starting_structure": "a calculated one from the Materials Cloud three-dimensional crystals database, as copied in the data set Massive Atomic Diversity"}, "values": {"filled_shells": {"Nb 4d": {"electrons_per_atom": 3.6, "centre_eV": null, "lower_mark_eV": null, "upper_mark_eV": 0.0}, "C 2p": {"electrons_per_atom": 3.3, "centre_eV": null, "lower_mark_eV": null, "upper_mark_eV": -4.1}, "H 1s": {"electrons_per_atom": 0.6, "centre_eV": -6.45, "lower_mark_eV": -10.2, "upper_mark_eV": -3.9}, "S 3p": {"electrons_per_atom": 4.0, "centre_eV": null, "lower_mark_eV": null, "upper_mark_eV": -2.2}, "Cl 3p": {"electrons_per_atom": 5.4, "centre_eV": -3.73, "lower_mark_eV": -5.2, "upper_mark_eV": -2.7}}, "shares_within_0.3_eV_of_the_valence_band_top_percent": {"Nb 4d": 65, "Cl 3p": 25, "S 3p": 4, "C 2p": 2, "H 1s": 1, "the rest": 3}, "shares_within_0.3_eV_of_the_conduction_band_bottom_percent": {"Nb 4d": 70, "Cl 3p": 24, "S 3p": 1, "C 2p": 1, "H 1s": 1, "the rest": 4}, "shares_of_the_highest_filled_state_percent": {"Nb 4d": 66, "Cl 3p": 25, "S 3p": 4, "C 2p": 2, "H 1s": 1, "the rest": 3}, "shares_of_the_lowest_empty_state_percent": {"Nb 4d": 71, "Cl 3p": 23, "S 3p": 1, "C 2p": 1, "the rest": 4}, "other_spins_edge_below_the_valence_band_top_eV": 1.96, "other_spins_edge_above_the_conduction_band_bottom_eV": 0.39, "top_and_bottom_have_opposite_spins": false}, "ground_state": {"method": "r²SCAN+rVV10", "program": "our DFT code", "energy_above_hull_meV_per_atom": 35, "magnetic_order": "ferromagnetic", "kind_of_order_is_decided_in_this_method": false}, "notes_on_the_results": {"notes": ["Part of Nb 4d lies far down, among the s bands, which pull its lower mark down to −10.9 eV, and can pull its centre too, which comes out at −4.09 eV, so neither is given as a value.", "Part of C 2p lies far down, among the s bands, which pull its lower mark down to −10.0 eV, and can pull its centre too, which comes out at −6.43 eV, so neither is given as a value.", "Part of S 3p lies far down, among the s bands, which pull its lower mark down to −9.4 eV, and can pull its centre too, which comes out at −4.46 eV, so neither is given as a value.", "The remaining notes are on the crystal's structure and ground state.", "The magnetic order is undecided, since the lowest states are too close to rank with confidence."]}, "run_times": {"this_property": ["Our DFT code, r²SCAN+rVV10 single point with density of states (42 atoms, 60 k-points, 360-point k-mesh for the density of states, spin-polarised): 6.4 min on 16 vCPUs (AMD EPYC)."]}}